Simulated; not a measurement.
{"formula": "Ni2MnAl", "space_group": "I4/mmm", "property": "relaxed structure and formation energy", "method": {"name": "r²SCAN", "program": "dft", "known_error": "On magnetic metals in our tests, it missed measured formation enthalpies by 0.08 eV per atom and volumes by 2% on average. Its competing phases and elements may have used any of our builds. Put on one zero, their energies agreed within 0.13 meV per atom in nine of ten, but about one magnetic run in fifty ended in another state."}, "notes": ["A learned potential took the relaxation's first steps, and DFT finished it. No distortion of lower symmetry was looked for, except any that an order of spins or orbitals brings, so the crystal may be unstable against one.", "The hull is built from a list of measured and predicted phases of these elements, in the same method. Most of those were relaxed by a learned potential and then loosely by DFT, which in a few left the potential's cell as it was.", "In our tests the cohesive energies of 22 transition metals missed by 0.4 eV per atom on average, and a compound carries its elements' errors in proportion.", "The states at the Fermi level are averaged over about 0.1 eV.", "r²SCAN can give a metal moments that are too large, or that the real one lacks, and can choose the wrong order."], "values": {"formation_energy_eV_per_atom": -0.505, "energy_above_hull_meV_per_atom": 0, "cohesive_energy_eV_per_atom": 4.54, "band_gap_eV": 0.0, "states_at_fermi_level_per_eV_per_atom": 0.42, "unenhanced_sommerfeld_coefficient_mJ_per_K2_per_mol_of_atoms": 0.98, "density_g_per_cm3": 6.9, "volume_Å3_per_atom": 11.99, "magnetic_order": "ferromagnetic", "kind_of_order_is_decided_in_this_method": true, "net_moment_μB_per_formula_unit": 4.83, "dimensions_of_bonding": 3, "is_polar": false, "nearest_neighbours_Å": {"Ni–Al": 2.5, "Ni–Mn": 2.5}, "neighbours": {"Ni": "4 Mn at 2.50 Å, 4 Al at 2.50 Å and 4 Ni at 2.80 Å", "Mn": "8 Ni at 2.50 Å and 4 Al at 2.80 Å", "Al": "8 Ni at 2.50 Å and 4 Mn at 2.80 Å"}, "shortest_distances_of_other_pairs_Å": {"Mn–Mn": 3.96, "Al–Al": 3.96}, "lowest_mixture_of_other_formulas": [{"formula": "MnNi3Al2", "space_group": "P-3m1", "share_of_atoms": 0.75, "formation_energy_eV_per_atom": -0.551, "structure_is_from": "Alexandria"}, {"formula": "MnNi", "space_group": "Pm-3m", "share_of_atoms": 0.25, "formation_energy_eV_per_atom": -0.292, "structure_is_from": "the Materials Project"}], "energy_above_that_mixture_meV_per_atom": -18}, "measured": ["Measured on Ni2MnAl (alloy, Pm-3m): formation enthalpy -128 kJ/mol (high-temperature direct reaction calorimetry)."], "structure": {"cell": {"a": 3.958, "c": 6.121}, "sites": [["Ni", "4d", 0, 0.5, 0.25], ["Mn", "2a", 0, 0, 0], ["Al", "2b", 0, 0, 0.5]], "relaxed_in": "r²SCAN", "before_relaxation": {"source": "a guess, made by putting other elements into another crystal's structure, and relaxing or resizing it with learned potentials", "space_group": "I4/mmm", "cell": {"a": 3.878, "c": 6.332}, "sites": [["Ni", "4d", 0, 0.5, 0.25], ["Mn", "2a", 0, 0, 0], ["Al", "2b", 0, 0, 0.5]]}}, "notes_on_the_results": {"notes": ["The formation energy is relative to ferromagnetic fcc Ni, antiferromagnetic δ-Mn (lower in r²SCAN than its usual form) and fcc Al.", "Another structure of this formula, one from the Materials Project in space group Fm-3m, lies 4 meV per atom above the crystal, which counts as a tie, and has nearly the same volume.", "The relaxed crystal is itself among the listed phases, one built by analogy with a form of Ni₂MnGa."]}, "run_times": {"relaxation_and_ground_state": ["The learned potential PET-OMat, first guess at the structure, which DFT may not use (4 atoms): 12 s on 4 vCPUs (AMD EPYC).", "r²SCAN single point, 10 runs (spin-polarised): from 5 s (4 atoms, 200 k-points) to 20 s (16 atoms, 200 k-points, light settings) on 4 vCPUs (AMD EPYC), summing to 1.7 min.", "r²SCAN single point, 3 runs (spin-polarised, light settings): from 7 s (8 atoms, 500 k-points) to 10 s (16 atoms, 216 k-points) on 16 vCPUs (AMD EPYC), summing to 24 s.", "r²SCAN relaxation (4 atoms, 800 k-points, spin-polarised, 5 steps): 13 s on 4 vCPUs (AMD EPYC).", "r²SCAN relaxation, 6 runs (spin-polarised): from 9 s (16 atoms, 200 k-points, 2 steps) to 23 s (16 atoms, 200 k-points, 7 steps) on 16 vCPUs (AMD EPYC), summing to 90 s.", "r²SCAN single point with band energies (4 atoms, 17×17×17 k-mesh, bands at 424 k-points, spin-polarised): 10 s on 16 vCPUs (AMD EPYC).", "Together these used 42 vCPU-minutes."]}}